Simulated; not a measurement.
{"formula": "(NH4)2PO3F", "space_group": "Pna2_1", "property": "spin–orbit splittings at the band edges", "method": {"name": "r²SCAN with spin–orbit coupling", "program": "dft", "known_error": "In our tests on 11 semiconductors with no atom heavier than tellurium, r²SCAN's split-off energies were typically 5% under the measured ones (in Carrier and Wei, arXiv:cond-mat/0403409), while its gaps are usually too narrow, and its spin splittings have had only one test against measurement (Sakano et al., arXiv:1205.3005)."}, "notes": ["The bands, and so the gap, were made self-consistent with spin–orbit coupling, with no atom moved.", "The remaining notes are on the crystal's structure and ground state.", "In a crystal of molecules, the gap in r²SCAN+rVV10 was typically 35 to 45% narrower than by G₀W₀ in our tests."], "values": {"r²SCAN_gap_without_the_coupling_eV": 5.45, "r²SCAN_gap_with_the_coupling_eV": 5.45, "valence_top_at": "Γ", "conduction_bottom_at": "Γ", "valence_spin_splitting_meV": 0, "valence_spin_splitting_coefficient_α_eV_Å": "under 0.05", "conduction_spin_splitting_meV": 0, "conduction_spin_splitting_coefficient_α_eV_Å": "under 0.05"}, "structure": {"cell": {"a": 7.865, "b": 11.289, "c": 5.943}, "sites": [["N", "4a", 0.0908, 0.1884, 0], ["N", "4a", 0.1403, 0.5395, 0.0041], ["H", "4a", 0.0303, 0.8245, 0.563], ["H", "4a", 0.0098, 0.5291, 0.0189], ["H", "4a", 0.1558, 0.2498, 0.0981], ["H", "4a", 0.0906, 0.2175, 0.8373], ["H", "4a", 0.1589, 0.1098, 0.0086], ["H", "4a", 0.201, 0.4773, 0.1043], ["H", "4a", 0.1766, 0.5231, 0.8391], ["H", "4a", 0.1726, 0.6255, 0.0519], ["P", "4a", 0.1883, 0.8736, 0.9859], ["O", "4a", 0.2012, 0.7703, 0.1436], ["O", "4a", 0.2144, 0.4842, 0.5569], ["O", "4a", 0.2142, 0.8464, 0.7378], ["F", "4a", 0.0065, 0.0845, 0.498]], "relaxed_in": "r²SCAN+rVV10", "starting_structure": "a measured one from the Crystallography Open Database"}, "ground_state": {"method": "r²SCAN+rVV10", "program": "dft", "energy_above_hull_meV_per_atom": 0, "magnetic_order": "none"}, "notes_on_the_results": {"notes": ["Without the coupling, neither edge is a threefold level that lies clear of the other bands, so no split-off energy is given.", "Spins at the valence edge: the band's two branches lie within 1 meV of each other. Near Γ they have no splitting that is linear in k, or one with a coefficient under 0.05 eV Å.", "Spins at the conduction edge: the band's two branches lie within 1 meV of each other. Near Γ they have no splitting that is linear in k, or one with a coefficient under 0.05 eV Å."]}, "run_times": {"this_property": ["r²SCAN single point (60 atoms, 16 k-points): 28 s on 4 vCPUs (Intel Xeon).", "r²SCAN single point (60 atoms, 80 k-points): 18 s on 16 vCPUs (AMD EPYC).", "r²SCAN single point with band energies, 3 runs (60 atoms, 16 k-points): from 8 s (bands at 15 k-points) to 19 s (bands at 6 k-points) on 16 vCPUs, summing to 42 s.", "r²SCAN+SOC single point with band energies (60 atoms, 16 k-points, with a search for the band edges over many further k-points): 79 s on 16 vCPUs (AMD EPYC).", "Together these used 39 vCPU-minutes."]}}